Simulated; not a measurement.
{"material": "amorphous Sb₄₆Ge₂₀Se₃₄", "family": "selector and phase-change alloys", "design": {"base": "Sb", "second": "Ge", "second_percent": 20, "third": "Se", "third_percent": 34, "fourth": null, "fourth_percent": 0}, "nominal_atomic_percent": {"Ge": 20.0, "Sb": 46.0, "Se": 34.0}, "method": "One cell of this glass, which learned potentials quenched from the melt and DFT then relaxed. One cell's values scatter about the glass's. The melts were cooled under a load, which was chosen to bring six trial glasses near their measured densities. So fast a quench leaves more disorder than a real glass has, and the composition may really crystallise or unmix. VASP then calculated the cells in r²SCAN+rVV10 at one k-point, without spin. A cell counts as relaxed if no force is over 0.15 eV/Å. A learned potential proposes how the ions follow a strain or a field, and directions in which it slides are pinned. That can leave one cell's modulus a fifth too high. The moduli are Voigt's averages, an upper bound. Neighbours are counted within 0.4 Å of the sum of their covalent radii but not across four-membered rings, and their means are over the atoms. The mean bond length averages each kind of bond's median. The formation energy is from the elements' crystals and molecules, whose runs had their own cutoff and k-meshes, with no correction. The electrons' responses are plain r²SCAN's. The spectrum is of independent electrons on a finer mesh, with the empty bands raised by HSE06's shift. Tauc's line is fitted where α is 100,000 to 400,000 per cm. The index is at 1550 nm, from that spectrum alone. The index leaves out the defects' absorption, below the Tauc gap or under 0.25 eV in r²SCAN. A nearly gapless cell's index can be a fifth from the others'.", "check_against_measurements": {"summary": "Against measurements on chalcogenide films and glasses, this method's mean error, and its root-mean-square error in a change, were: density 3% low and 4% (32 cases, and 1 with no value); Young's modulus 14% low and 20% (32 cases); index 7% high and 11% (18 cases); dielectric constant κ 4% high and 24% (8 cases, and 2 with no value); Tauc gap 22% low and 29% (27 cases). Over amorphous materials of all sorts, they were 1% high and 2% for 50 bond lengths, and 1% high and 13% for 53 coordination numbers. Between like materials the Tauc gap did no better than predicting no change. There were too few cases to judge dielectric constant κ. No formation energy or thermal conductivity was compared.", "properties": {"density": {"bar": "met", "least_change_taken_as_resolved": "10%"}, "Young's modulus": {"bar": "missed, with an error in a change of 20%, against a bar of 13% and 44% for predicting no change", "least_change_taken_as_resolved": "22%"}, "refractive index": {"bar": "missed, with an error in a change of 11%, against a bar of 3.5% and 22% for predicting no change", "least_change_taken_as_resolved": "13%"}, "mean bond length": {"bar": "missed, with an error in a change of 2.7% among films, against a bar of 2% and 22% for predicting no change", "least_change_taken_as_resolved": "4%"}, "mean coordination number": {"bar": "missed, with an error in a change of 13% (15% among films), against a bar of 10% and 69% for predicting no change", "least_change_taken_as_resolved": "17%"}}, "failed": {"Tauc gap, between like materials": "an error in a change of 29%, against a bar of 9% and 24% for predicting no change"}}, "atoms_in_the_cell": {"Ge": 20, "Sb": 46, "Se": 34}, "density_g_per_cm3": 5.49, "youngs_modulus_gpa": 30.545, "mean_coordination": 2.94, "mean_bond_length_angstrom": 2.673, "formation_energy_ev_per_atom": -0.024, "bulk_modulus_gpa": 20.516, "shear_modulus_gpa": 12.2, "failures": [], "structure_from_the_learned_potential": {"cubic_cell_side_angstrom": 14.332, "positions_angstrom": {"Ge": [[7.949, 9.97, 3.374], [4.768, 3.247, 4.204], [9.722, 0.559, 9.071], [10.972, 12.635, 4.25], [4.387, 1.93, 7.874], [0.834, 10.462, 8.302], [11.56, 8.578, 13.077], [4.5, 0.574, 11.534], [8.062, 4.531, 5.103], [7.155, 12.361, 3.973], [3.239, 2.199, 10.083], [9.92, 9.907, 11.828], [12.084, 1.676, 11.09], [3.144, 11.886, 5.478], [8.938, 9.747, 9.482], [6.279, 7.043, 11.225], [6.815, 14.107, 12.189], [8.076, 0.859, 7.229], [13.93, 7.942, 10.369], [13.639, 1.802, 7.965]], "Sb": [[5.639, 11.916, 13.193], [13.737, 10.026, 13.626], [0.29, 6.146, 8.391], [7.701, 12.564, 6.652], [8.482, 12.937, 10.428], [11.073, 4.284, 8.407], [6.603, 2.632, 0.483], [11.254, 1.145, 14.141], [2.83, 5.134, 10.603], [10.458, 3.84, 13.437], [1.988, 1.005, 4.821], [5.903, 0.764, 3.741], [1.947, 8.079, 11.539], [12.609, 12.023, 0.978], [10.44, 7.78, 1.056], [3.904, 4.229, 6.577], [0.994, 12.914, 1.496], [14.226, 7.784, 1.863], [0.527, 11.474, 4.231], [4.973, 11.834, 1.69], [3.984, 4.687, 13.234], [0.786, 5.898, 4.094], [2.399, 7.567, 6.973], [7.013, 7.69, 6.96], [0.44, 3.857, 14.178], [4.487, 14.231, 6.124], [3.463, 12.377, 11.344], [10.42, 12.399, 12.53], [7.718, 9.677, 13.32], [12.391, 5.186, 0.723], [11.401, 8.442, 7.246], [3.068, 9.337, 9.233], [7.813, 6.868, 0.019], [4.967, 7.925, 4.849], [0.576, 3.334, 2.73], [10.57, 1.711, 2.604], [9.225, 8.246, 5.167], [13.226, 12.175, 11.715], [1.211, 3.379, 6.256], [2.511, 10.646, 0.575], [12.25, 10.463, 3.367], [12.806, 10.304, 9.572], [1.501, 13.988, 12.844], [14.319, 13.723, 6.106], [3.169, 6.294, 2.511], [0.225, 9.194, 6.061]], "Se": [[9.151, 13.292, 2.873], [11.674, 2.532, 6.626], [2.027, 9.186, 2.727], [6.623, 1.927, 8.782], [7.454, 5.129, 7.271], [3.94, 14.111, 2.321], [3.389, 3.572, 2.253], [13.815, 1.376, 0.192], [12.545, 6.109, 6.717], [8.472, 2.144, 5.182], [9.828, 7.473, 9.057], [6.229, 8.547, 2.559], [8.446, 6.258, 11.87], [3.437, 1.326, 13.571], [13.222, 3.594, 9.827], [6.362, 4.92, 3.491], [8.761, 4.068, 1.094], [6.616, 9.317, 10.58], [5.101, 5.812, 9.533], [1.634, 6.554, 0.308], [1.863, 12.582, 7.689], [12.415, 0.187, 3.796], [9.768, 2.519, 10.424], [12.425, 6.7, 11.848], [4.977, 10.322, 5.99], [12.134, 3.871, 2.994], [10.301, 12.204, 6.531], [1.192, 0.963, 10.353], [8.027, 0.607, 14.1], [12.073, 14.281, 9.198], [9.836, 5.9, 4.263], [6.159, 3.519, 12.417], [4.869, 7.212, 13.131], [9.295, 10.236, 1.322]]}}, "structure_relaxed_by_dft": {"cubic_cell_side_angstrom": 14.335, "positions_angstrom": {"Ge": [[8.043, 9.893, 3.744], [4.762, 3.173, 4.164], [9.717, 0.61, 9.239], [10.965, 12.672, 4.225], [4.3, 2.067, 7.93], [0.722, 10.423, 8.33], [11.427, 8.469, 13.181], [4.75, 0.934, 11.484], [7.96, 4.155, 5.403], [7.168, 12.297, 4.027], [3.286, 2.537, 10.195], [9.644, 9.756, 12.092], [11.872, 2.25, 11.105], [3.092, 11.859, 5.565], [9.092, 9.825, 9.629], [6.29, 7.396, 11.111], [6.816, 14.015, 12.239], [7.996, 0.631, 7.415], [13.879, 7.927, 10.404], [13.715, 1.907, 8.071]], "Sb": [[5.404, 11.801, 12.887], [13.623, 9.929, 13.62], [0.376, 6.166, 8.419], [7.866, 12.324, 6.718], [8.497, 12.876, 10.457], [11.013, 4.383, 7.655], [6.675, 2.626, 0.545], [11.186, 1.035, 14.322], [2.77, 5.412, 10.688], [10.444, 3.681, 13.43], [1.906, 0.987, 4.85], [5.783, 0.628, 3.828], [1.874, 8.309, 11.657], [12.547, 11.926, 1.037], [10.437, 7.475, 1.183], [3.853, 4.293, 6.451], [0.832, 12.944, 1.722], [14.174, 7.65, 1.698], [0.462, 11.526, 4.303], [4.877, 11.907, 1.496], [4.145, 4.996, 13.234], [0.832, 5.833, 3.912], [2.6, 7.633, 7.195], [7.312, 7.627, 6.789], [0.564, 3.568, 13.954], [4.291, 14.309, 6.242], [3.835, 12.758, 10.649], [10.381, 12.281, 12.584], [7.756, 9.892, 14.013], [12.58, 5.04, 0.451], [11.172, 8.493, 6.816], [3.039, 9.549, 9.388], [7.698, 6.996, 0.092], [5.014, 7.913, 4.884], [0.766, 3.267, 2.537], [10.658, 1.842, 2.767], [9.295, 7.627, 4.702], [13.127, 12.061, 11.669], [1.149, 3.445, 6.153], [2.37, 10.774, 0.558], [12.203, 10.421, 3.479], [12.656, 10.213, 9.531], [1.878, 13.879, 12.448], [14.2, 13.738, 6.16], [3.24, 6.414, 2.389], [0.432, 9.078, 6.046]], "Se": [[9.133, 13.303, 2.878], [11.912, 2.329, 6.399], [1.914, 9.132, 2.639], [6.538, 1.881, 8.865], [7.19, 5.065, 7.415], [3.731, 14.031, 2.438], [3.569, 3.674, 2.132], [13.809, 1.139, 14.132], [12.678, 6.287, 6.576], [8.201, 1.77, 5.316], [9.865, 7.516, 8.836], [6.216, 8.709, 2.657], [8.358, 6.485, 11.893], [3.624, 1.105, 13.642], [13.035, 3.891, 9.583], [6.553, 4.735, 3.586], [8.861, 4.003, 1.195], [6.598, 9.446, 9.974], [5.024, 6.019, 9.564], [1.682, 6.484, 0.197], [1.701, 12.599, 7.756], [12.538, 0.093, 3.638], [9.531, 2.705, 10.33], [12.328, 6.656, 11.816], [4.904, 10.292, 6.129], [12.37, 3.915, 2.857], [10.471, 12.459, 6.576], [1.2, 1.44, 10.692], [8.024, 0.524, 14.207], [12.086, 0.213, 9.522], [10.115, 4.876, 4.944], [6.255, 3.604, 12.478], [4.877, 7.559, 13.051], [9.58, 10.005, 1.699]]}}, "run_times": ["melt and quench on a learned NEP in LAMMPS, and an anneal on PET-MAD-S 1.6, 6 runs (100 atoms): 1,140 to 1,187 s each on 4 vCPUs (AMD EPYC).", "r²SCAN+rVV10 relaxation in VASP, 6 runs (100 atoms): 385 to 943 s each on 16 vCPUs (AMD EPYC, Intel Xeon).", "r²SCAN response to a field in VASP (100 atoms): 2,018 s on 16 vCPUs (Intel Xeon).", "r²SCAN+rVV10 force constants in VASP (100 atoms): 485 s on 16 vCPUs (AMD EPYC).", "r²SCAN+rVV10 elastic constants in VASP, 6 runs (100 atoms): 696 to 1,410 s each on 16 vCPUs (AMD EPYC, Intel Xeon).", "HSE06 levels in VASP, 4 runs (100 atoms): 170 to 268 s each on 16 vCPUs (AMD EPYC, Intel Xeon).", "r²SCAN optical spectrum in VASP, 4 runs (100 atoms): 399 to 824 s each on 16 vCPUs (AMD EPYC, Intel Xeon).", "r²SCAN response to a field in VASP, with no result, 3 runs: 98 to 4,379 s each on 16 vCPUs (AMD EPYC, Intel Xeon)."]}